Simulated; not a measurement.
{"formula": "Cs3RbMo2O8", "space_group": "P-3m1", "property": "relaxed structure and formation energy", "method": {"name": "r²SCAN", "program": "dft", "known_error": "On oxides and halides in our tests, it missed measured formation enthalpies by 0.07 eV per atom and volumes by 1% on average. Its competing phases and elements may have used any of our builds. Put on one zero, their energies agreed within 0.13 meV per atom in nine of ten, but about one magnetic run in fifty ended in another state."}, "notes": ["A learned potential took the relaxation's first steps, and DFT finished it. No distortion of lower symmetry was looked for, except any that an order of spins or orbitals brings, so the crystal may be unstable against one.", "The hull is built from a list of measured and predicted phases of these elements, in the same method. Most of those were relaxed by a learned potential and then loosely by DFT, which in a few left the potential's cell as it was.", "In our tests the cohesive energies of 22 transition metals missed by 0.4 eV per atom on average, and a compound carries its elements' errors in proportion.", "A label such as Cs1 counts that element's sites, in the structure's order.", "The formation energy is relative to bcc Cs, bcc Rb, bcc Mo and O₂ molecules.", "Our list of phases has no other structure of this formula, so none was compared.", "In a wide-gap oxide of Ti, V, Nb, Ta, Mo or W, the gap in r²SCAN is typically 0 to 15% below the measured edge of absorption, by our tests."], "values": {"formation_energy_eV_per_atom": -2.285, "energy_above_hull_meV_per_atom": 1, "cohesive_energy_eV_per_atom": 4.91, "band_gap_eV": 5.02, "gap_is_direct": false, "least_direct_gap_eV": 5.05, "density_g_per_cm3": 4.22, "volume_Å3_per_atom": 22.61, "magnetic_order": "none", "dimensions_of_bonding": 3, "is_polar": false, "nearest_neighbours_Å": {"Mo–O": 1.75, "Rb–O": 2.81, "Cs–O": 2.86}, "neighbours": {"Cs1": "12 O (6 at 3.21 and 6 at 3.79 Å)", "Cs2": "10 O (1 at 2.86, 6 at 3.32 and 3 at 3.65 Å)", "Rb": "6 O at 2.81 Å [RbO₆ octahedron, angles 82 to 98°]", "Mo": "4 O (1 at 1.75 and 3 at 1.78 Å) [MoO₄ tetrahedron]", "O1": "1 Mo at 1.75 Å and 4 Cs (1 at 2.86 and 3 at 3.79 Å)", "O2": "1 Mo at 1.78 Å, 1 Rb at 2.81 Å and 4 Cs (1 at 3.21, 2 at 3.32 and 1 at 3.65 Å)"}, "shortest_distances_of_other_pairs_Å": {"Cs–Mo": 3.87}, "lowest_mixture_of_other_formulas": [{"formula": "Cs2MoO4", "space_group": "Pnma", "share_of_atoms": 0.75, "formation_energy_eV_per_atom": -2.291, "structure_is_from": "the Materials Project"}, {"formula": "Rb2MoO4", "space_group": "C2/m", "share_of_atoms": 0.25, "formation_energy_eV_per_atom": -2.275, "structure_is_from": "the Materials Project"}], "energy_above_that_mixture_meV_per_atom": 1}, "structure": {"cell": {"a": 6.561, "c": 8.489}, "sites": [["Cs", "1a", 0, 0, 0], ["Cs", "2d", "1/3", "2/3", 0.3341], ["Rb", "1b", 0, 0, 0.5], ["Mo", "2d", "1/3", "2/3", 0.7903], ["O", "2d", "1/3", "2/3", 0.997], ["O", "6i", 0.1872, 0.8128, 0.7163]], "relaxed_in": "r²SCAN", "before_relaxation": {"source": "a calculated one from the Alexandria database", "space_group": "P-3m1", "cell": {"a": 6.713, "c": 8.657}, "sites": [["Cs", "1a", 0, 0, 0], ["Cs", "2d", "1/3", "2/3", 0.3244], ["Rb", "1b", 0, 0, 0.5], ["Mo", "2d", "1/3", "2/3", 0.7857], ["O", "2d", "1/3", "2/3", 0.9925], ["O", "6i", 0.1877, 0.8123, 0.7135]]}}, "notes_on_the_results": {"notes": ["No moments survive from a start with parallel spins.", "The band gap is indirect, from K to M. The least direct gap lies at M."]}, "run_times": {"relaxation_and_ground_state": ["The learned potential PET-MAD, first guess at the structure, which DFT may not use (14 atoms): 16 s on 4 vCPUs (AMD EPYC).", "r²SCAN single point, 2 runs (14 atoms): 13 s (36 k-points, spin-polarised) and 22 s (144 k-points) on 4 vCPUs (Intel Xeon).", "r²SCAN relaxation (14 atoms, 36 k-points, 4 steps): 10 s on 4 vCPUs (Intel Xeon).", "r²SCAN single point with band energies, 2 runs (14 atoms, 36 k-points): 10 s (bands at 14 k-points) and 31 s (bands at 47 k-points) on 4 vCPUs (Intel Xeon).", "Together these used 6.8 vCPU-minutes."]}}